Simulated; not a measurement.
{"formula": "Sr2NpZrO6", "space_group": "C2/m", "property": "relaxed structure and formation energy", "method": {"name": "r²SCAN+U (U = 1 eV on Np)", "program": "dft", "known_error": "On 18 oxides and halides of Np and Pu in our tests, each left out of the fit of its elements' energies, it missed measured formation enthalpies by 0.04 eV per atom on average, but, partly against estimated enthalpies, it put some halides 0.05 to 0.27 too low."}, "notes": ["A learned potential took the relaxation's first steps, and DFT finished it. No distortion of lower symmetry was looked for, except any that an order of spins or orbitals brings, so the crystal may be unstable against one.", "The values with spin–orbit coupling rest on a further run, with no atom moved and the spins started along c. All the others leave it out.", "The hull is built from a list of measured and predicted phases of these elements, in the same method. Most of those were relaxed by a learned potential and then loosely by DFT, which in a few left the potential's cell as it was.", "The energies of the metals with a U, and of O₂, F₂ and Cl₂, each have a shift that is fitted to measured formation enthalpies.", "A label such as O1 counts that element's sites, in the structure's order.", "Our list of phases has no other structure of this formula, so none was compared.", "The moments on neptunium are the spins alone, without the orbital moment, which opposes the spin and is usually as large or larger. The real moments on neptunium, and their order, may be quite different, or they may vanish.", "Neptunium has no stable isotope, so this crystal is radioactive.", "Its gap is called direct or indirect in the zone of the magnetic cell, which is twice as large as the crystal's primitive cell and folds its bands.", "The formation energy isn't corrected for spin–orbit coupling.", "In our tests on NpO₂ and PuO₂, the gap in r²SCAN+U was 0.9 to 1.4 eV too narrow (against the measured gaps in McCleskey et al., J. Appl. Phys. 113, 013515, 2013).", "With spin–orbit coupling a gap in r²SCAN+U is usually too narrow, so it needn't be nearer the real one than the gap without.", "r²SCAN+U can choose the wrong magnetic order, or give one to a crystal that really has none."], "caution": "Some of these results are doubtful; see the notes after them.", "structure": {"cell": {"a": 10.244, "b": 5.972, "c": 5.982, "beta": 125.05}, "sites": [["Sr", "4i", 0.2485, 0, 0.7308], ["Np", "2a", 0, 0, 0], ["Zr", "2d", 0, 0.5, 0.5], ["O", "4i", 0.2587, 0, 0.158], ["O", "8j", 0.0572, 0.2559, 0.3162]], "relaxed_in": "r²SCAN+U (U = 1 eV on Np)", "before_relaxation": {"source": "a calculated one from the Open Quantum Materials Database", "space_group": "C2/m", "cell": {"a": 10.277, "b": 5.968, "c": 5.983, "beta": 125.23}, "sites": [["Sr", "4i", 0.2492, 0, 0.732], ["Np", "2a", 0, 0, 0], ["Zr", "2d", 0, 0.5, 0.5], ["O", "4i", 0.2596, 0, 0.1534], ["O", "8j", 0.0598, 0.2552, 0.318]]}}, "values": {"formation_energy_eV_per_atom": -3.54, "energy_above_hull_meV_per_atom": 26, "band_gap_eV": 2.6, "gap_is_direct": true, "least_direct_gap_eV": 2.6, "density_g_per_cm3": 6.65, "volume_Å3_per_atom": 14.98, "magnetic_order": "antiferromagnetic", "kind_of_order_is_decided_in_this_method": true, "net_moment_μB_per_formula_unit": 0.0, "band_gap_with_spin_orbit_eV": 2.48, "dimensions_of_bonding": 3, "is_polar": false, "nearest_neighbours_Å": {"Zr–O": 2.1, "Np–O": 2.23, "Sr–O": 2.5}, "neighbours": {"Sr": "7 O (5 at 2.50 to 2.61 and 2 at 3.07 Å) [4 more O at 3.35 to 3.42 Å]", "Np": "6 O (4 at 2.23 and 2 at 2.24 Å) [NpO₆ octahedron, angles 86 to 94°]", "Zr": "6 O (4 at 2.10 and 2 at 2.12 Å) [ZrO₆ octahedron]", "O1": "1 Zr at 2.12 Å, 1 Np at 2.24 Å and 3 Sr (1 at 2.50 and 2 at 3.07 Å)", "O2": "1 Zr at 2.10 Å, 1 Np at 2.23 Å and 2 Sr at 2.60 and 2.61 Å"}, "shortest_distances_of_other_pairs_Å": {"Sr–Zr": 3.55, "Sr–Np": 3.58}, "lowest_mixture_of_other_formulas": [{"formula": "SrZrO3", "space_group": "Pnma", "share_of_atoms": 0.5, "formation_energy_eV_per_atom": -3.681, "structure_is_from": "the Materials Project"}, {"formula": "Sr2NpO4", "space_group": "Pbam", "share_of_atoms": 0.35, "formation_energy_eV_per_atom": -3.36, "structure_is_from": "OQMD"}, {"formula": "NpO2", "space_group": "Fm-3m", "share_of_atoms": 0.15, "formation_energy_eV_per_atom": -3.662, "structure_is_from": "the Materials Project"}], "energy_above_that_mixture_meV_per_atom": 26}, "notes_on_the_results": {"notes": ["The lowest orders that were compared lie within 1 meV per magnetic atom of each other, so in this method the crystal would order only below about 10 K, if at all, unless other pairs of spins couple more strongly.", "Through its 7 O, Sr shares edges with 4 Sr, 3 Np and 3 Zr, and corners with 2 Sr, 1 Np and 1 Zr. Through its 6 O, Np shares edges with 6 Sr, and corners with 2 Sr and 6 Zr. Through its 6 O, Zr shares edges with 6 Sr, and corners with 2 Sr and 6 Np.", "The formation energy is relative to fcc Sr (ferromagnetic in r²SCAN, unlike the real metal; the moments lower that metal by about 8 meV per Sr atom), Np's fitted energy, ω-Zr (not its usual form) and O₂'s fitted energy.", "Occupations of the f shells' natural orbitals, out of 1 for each spin, with U = 1 eV on Np: Np, majority 0.99 × 3, 0.14 × 2, 0.13, 0.00 and minority 0.11 × 2, 0.10, 0.04 × 2, 0.03, 0.00. These 5f orbitals are found without spin–orbit coupling, which would mix them, so the real states are combinations of them.", "The electrons with a U may settle in several states, and this is the lowest that a search found in this cell."]}, "run_times": {"relaxation_and_ground_state": ["The learned potential PET-OMat, first guess at the structure, which DFT may not use (10 atoms): 10 s on 4 vCPUs (AMD EPYC).", "r²SCAN+U single point, 10 runs: from 20 s (10 atoms, 4×4×4 k-mesh, light settings) to 97 s (10 atoms, 4×4×4 k-mesh, spin-polarised) on 4 vCPUs (Intel Xeon), summing to 6.4 min.", "r²SCAN+U single point, 5 runs (spin-polarised): from 14 s (20 atoms, 32 k-points, light settings) to 60 s (20 atoms, 147 k-points) on 16 vCPUs (Intel Xeon), summing to 2.8 min.", "r²SCAN+U search for the lowest filling of the orbitals, 2 runs (spin-polarised, light settings): 26 s (20 atoms, 15 k-points) and 29 s (10 atoms, 16 k-points) on 4 vCPUs (Intel Xeon).", "r²SCAN+U relaxation (10 atoms, 4×4×4 k-mesh, spin-polarised, 6 steps): 61 s on 16 vCPUs (Intel Xeon).", "r²SCAN+U single point with band energies, 3 runs (20 atoms, spin-polarised): from 22 s (24 k-points, bands at 9 k-points) to 78 s (147 k-points, bands at 78 k-points) on 16 vCPUs (Intel Xeon), summing to 2.7 min.", "r²SCAN+U+SOC single point with band energies, 2 runs (20 atoms, 24 k-points): 2.4 min (bands at 9 k-points) and 16 min (with a search for the band edges over many further k-points) on 16 vCPUs (Intel Xeon).", "Together these used 7.0 vCPU-hours."]}}